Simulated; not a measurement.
{"formula": "Li4Be3(PO4)3Cl", "space_group": "P-43n", "property": "elastic stiffness", "method": {"name": "r²SCAN, from the stresses under strains of about 1% with the atoms relaxed, at 0 K", "program": "dft", "known_error": "In our tests of r²SCAN on semiconductors and insulators without moments, the bulk modulus was typically 6% from the measured one (167 crystals), and the shear modulus 4%, mostly too high (57)."}, "notes": ["The constants are the independent ones, in Voigt's notation.", "The first three moduli are a polycrystal's, as Hill's means of Reuss's and Voigt's bounds, and they give the sound speeds and the Debye temperature. The hydrostatic bulk modulus is a single crystal's, in the limit of zero pressure. The minimum conductivity is Cahill's estimate of what vibrations alone would carry in the same solid fully disordered, at high temperature, and isn't the crystal's.", "An elastically stable crystal can still have unstable vibrations.", "The remaining notes are on the crystal's structure and ground state.", "The gap in r²SCAN is typically 20 to 30% too narrow, by our tests."], "structure": {"cell": {"a": 8.013}, "sites": [["Li", "8e", 0.1745, 0.1745, 0.1745], ["Be", "6c", 0.25, 0.5, 0], ["P", "6d", 0.25, 0, 0.5], ["O", "24i", 0.085, 0.3649, 0.6434], ["Cl", "2a", 0, 0, 0]], "relaxed_in": "r²SCAN", "starting_structure": "a measured one from the Crystallography Open Database"}, "values": {"bulk_modulus_GPa": 73.1, "shear_modulus_GPa": 47.3, "young_modulus_GPa": 117, "poisson_ratio": 0.23, "elastically_stable": true, "elastic_constants_GPa": {"C11": 124, "C12": 47.9, "C44": 54.9}, "density_g_per_cm3": 2.42, "hydrostatic_bulk_modulus_GPa": 73.1, "bulk_modulus_bounds_GPa": [73.1, 73.1], "shear_modulus_bounds_GPa": [46.4, 48.1], "universal_anisotropy_index": 0.17, "bulk_over_shear_modulus": 1.55, "young_moduli_along_x_y_z_GPa": [96.7, 96.7, 96.7], "linear_compressibilities_along_x_y_z_per_TPa": [4.56, 4.56, 4.56], "longitudinal_sound_speed_km_per_s": 7.5, "transverse_sound_speed_km_per_s": 4.42, "mean_sound_speed_km_per_s": 4.9, "debye_temperature_K": 652, "minimum_lattice_thermal_conductivity_W_per_m_K": 1.8}, "ground_state": {"method": "r²SCAN", "program": "dft", "energy_above_hull_meV_per_atom": 0, "magnetic_order": "none"}, "run_times": {"this_property": ["r²SCAN relaxation in a fixed cell for the elastic constants, 3 runs (46 atoms, 54 k-points): from 24 s (3 steps) to 57 s (6 steps) on 16 vCPUs (AMD EPYC), summing to 2.2 min."]}}